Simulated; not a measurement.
{"series": "A molecule breaks one of its bonds on a bare surface (the surface: bare hexagonal La₂O₃(0001))", "what_changes": "the etchant", "about": "These values are gathered from the members' own records, and the series may have further members that aren't given here. A pair of members is compared in the methods that have both. The methods disagree on it if two put it in opposite orders, each by more than any stated margin, and it's otherwise too close to tell if one is within that margin. Signs are counted likewise. A percentage is null where the mean size is within the margin. Agreement between methods doesn't show that they're right.", "quantities": [{"quantity": "the barrier from the lowest earlier minimum on the surface to the saddle, in eV", "methods_and_checks": ["Plane-wave PAW DFT on slabs in VASP 6.6.1, with no zero-point terms. A learned potential proposed the structures, r²SCAN+rVV10 converged them, and any other method is a single point on those. This sort of step hasn't been checked against measurements. Where 17 saddles from the same search were set against experiments, mostly for small molecules on silicon and metals, r²SCAN+rVV10's energy from the gas was off by 0.38 eV on average (70% of their mean size), and too low in 16. These checks, and any counts of repeated searches, are from calculations in our DFT code, another code. The quickest 26 of 28 steps that were searched afresh in both codes had the same sort of outcome, though in one a search found only a part of the path. Their r²SCAN+rVV10 barriers and other energies differed by a mean 0.018 eV (under 2%), and by at most 0.05 eV but for two reaction energies (0.13 and 0.28 eV), whose searches probably found different products. The other 2 weren't compared. RPBE has no dispersion term, so can put a state that dispersion binds, as it does a large adsorbed molecule, far too high. The methods' agreement is therefore also counted without it."], "members": [{"member": "Br₂", "note": "The path rises with no saddle."}, {"member": "CF₃I", "note": "No path was found."}, {"member": "CF₄", "note": "No path was found."}, {"member": "CHF₃", "note": "Its own record lists a doubt.", "r²SCAN+rVV10": 2.12, "HSE06-D3(BJ)": 2.47, "rev-vdW-DF2": 2.0, "RPBE": 2.34}, {"member": "CH₂F₂", "note": "Its own record lists a doubt.", "r²SCAN+rVV10": 2.07, "HSE06-D3(BJ)": 2.28, "rev-vdW-DF2": 1.9, "RPBE": 2.02}, {"member": "CH₃Cl", "note": "Its own record lists a doubt.", "r²SCAN+rVV10": 1.99, "HSE06-D3(BJ)": 2.22, "rev-vdW-DF2": 1.89, "RPBE": 2.19}, {"member": "CH₃F", "r²SCAN+rVV10": 1.95, "HSE06-D3(BJ)": 2.27, "rev-vdW-DF2": 1.84, "RPBE": 2.08}, {"member": "COF₂", "note": "Its own record lists a doubt. Its path starts from an adduct with the surface, whose forming wasn't followed.", "r²SCAN+rVV10": 0.06, "HSE06-D3(BJ)": 0.09, "rev-vdW-DF2": 0.03, "RPBE": -0.01}, {"member": "ClF₃", "note": "No path was found."}, {"member": "Cl₂", "note": "A path with no barrier was found. At the path's end the molecule's bond is only stretched, by 27%. Its full parting wasn't followed, and may have a barrier, and a much lower product."}, {"member": "F₂", "note": "A path with no barrier was found."}, {"member": "PF₃", "note": "Its own record lists a doubt. Its path starts from an adduct with the surface, whose forming wasn't followed.", "r²SCAN+rVV10": 0.15, "HSE06-D3(BJ)": 0.15, "rev-vdW-DF2": 0.14, "RPBE": 0.17}, {"member": "SF₄", "note": "A path with no barrier was found. Its path starts from an adduct with the surface, whose forming wasn't followed."}, {"member": "SF₆", "note": "No path was found."}, {"member": "SOCl₂", "note": "Its own record lists a doubt. Its path starts from an adduct with the surface, whose forming wasn't followed. Its path leads to Cl (on 2 La) + SOCl (on 1 La and 1 O), in a form 0.60 eV above the lowest product found in r²SCAN+rVV10. The barrier to that one wasn't calculated.", "r²SCAN+rVV10": 0.04, "HSE06-D3(BJ)": 0.03, "rev-vdW-DF2": 0.09, "RPBE": 0.17}], "agreement": {"margin": 0.03, "all methods but RPBE": {"on_each_member's_sign": {"agree": 5, "disagree": 0, "too_close_to_tell": 2}, "on_each_pair's_order": {"agree": 17, "disagree": 2, "too_close_to_tell": 2}}, "all methods": {"on_each_member's_sign": {"agree": 5, "disagree": 0, "too_close_to_tell": 2}, "on_each_pair's_order": {"agree": 16, "disagree": 4, "too_close_to_tell": 1}}, "HSE06-D3(BJ) against r²SCAN+rVV10": {"on_each_member's_sign": {"agree": 6, "disagree": 0, "too_close_to_tell": 1}, "on_each_pair's_order": {"agree": 18, "disagree": 1, "too_close_to_tell": 2}, "mean_difference": 0.161, "mean_absolute_difference_as_percent_of_the_mean_size": 13.7, "mean_absolute_difference_in_changes_between_members_as_percent_of_their_mean_size": 15.9}, "rev-vdW-DF2 against r²SCAN+rVV10": {"on_each_member's_sign": {"agree": 6, "disagree": 0, "too_close_to_tell": 1}, "on_each_pair's_order": {"agree": 19, "disagree": 0, "too_close_to_tell": 2}, "mean_difference": -0.07, "mean_absolute_difference_as_percent_of_the_mean_size": 7.0, "mean_absolute_difference_in_changes_between_members_as_percent_of_their_mean_size": 7.9}, "RPBE against r²SCAN+rVV10": {"on_each_member's_sign": {"agree": 6, "disagree": 0, "too_close_to_tell": 1}, "on_each_pair's_order": {"agree": 17, "disagree": 2, "too_close_to_tell": 2}, "mean_difference": 0.0829, "mean_absolute_difference_as_percent_of_the_mean_size": 9.8, "mean_absolute_difference_in_changes_between_members_as_percent_of_their_mean_size": 12.2}}}, {"quantity": "the largest rise on the whole way from the reactants to the products, any desorption included, in eV", "methods_and_checks": ["Plane-wave PAW DFT on slabs in VASP 6.6.1, with no zero-point terms. A learned potential proposed the structures, r²SCAN+rVV10 converged them, and any other method is a single point on those. This sort of step hasn't been checked against measurements. Where 17 saddles from the same search were set against experiments, mostly for small molecules on silicon and metals, r²SCAN+rVV10's energy from the gas was off by 0.38 eV on average (70% of their mean size), and too low in 16. These checks, and any counts of repeated searches, are from calculations in our DFT code, another code. The quickest 26 of 28 steps that were searched afresh in both codes had the same sort of outcome, though in one a search found only a part of the path. Their r²SCAN+rVV10 barriers and other energies differed by a mean 0.018 eV (under 2%), and by at most 0.05 eV but for two reaction energies (0.13 and 0.28 eV), whose searches probably found different products. The other 2 weren't compared. RPBE has no dispersion term, so can put a state that dispersion binds, as it does a large adsorbed molecule, far too high. The methods' agreement is therefore also counted without it."], "members": [{"member": "Br₂", "note": "No saddle was found. Its own record lists a doubt.", "r²SCAN+rVV10": 0.11, "HSE06-D3(BJ)": 0.0, "rev-vdW-DF2": 0.2, "RPBE": 0.22}, {"member": "CF₃I", "note": "No path was found."}, {"member": "CF₄", "note": "No path was found."}, {"member": "CHF₃", "note": "Its own record lists a doubt.", "r²SCAN+rVV10": 2.12, "HSE06-D3(BJ)": 2.47, "rev-vdW-DF2": 2.0, "RPBE": 2.44}, {"member": "CH₂F₂", "note": "Its own record lists a doubt.", "r²SCAN+rVV10": 2.07, "HSE06-D3(BJ)": 2.28, "rev-vdW-DF2": 1.9, "RPBE": 2.13}, {"member": "CH₃Cl", "note": "Its own record lists a doubt.", "r²SCAN+rVV10": 1.99, "HSE06-D3(BJ)": 2.22, "rev-vdW-DF2": 1.89, "RPBE": 2.19}, {"member": "CH₃F", "r²SCAN+rVV10": 1.95, "HSE06-D3(BJ)": 2.27, "rev-vdW-DF2": 1.84, "RPBE": 2.08}, {"member": "COF₂", "note": "Its own record lists a doubt. Its path starts from an adduct with the surface, whose forming wasn't followed.", "r²SCAN+rVV10": 0.06, "HSE06-D3(BJ)": 0.09, "rev-vdW-DF2": 0.03, "RPBE": -0.01}, {"member": "ClF₃", "note": "No path was found."}, {"member": "Cl₂", "note": "No saddle was found. At the path's end the molecule's bond is only stretched, by 27%. Its full parting wasn't followed, and may have a barrier, and a much lower product.", "r²SCAN+rVV10": 0.0}, {"member": "F₂", "note": "No saddle was found.", "r²SCAN+rVV10": 0.0}, {"member": "PF₃", "note": "Its own record lists a doubt. Its path starts from an adduct with the surface, whose forming wasn't followed.", "r²SCAN+rVV10": 0.15, "HSE06-D3(BJ)": 0.15, "rev-vdW-DF2": 0.14, "RPBE": 0.31}, {"member": "SF₄", "note": "No saddle was found. Its own record lists a doubt. Its path starts from an adduct with the surface, whose forming wasn't followed.", "r²SCAN+rVV10": 0.0}, {"member": "SF₆", "note": "No path was found."}, {"member": "SOCl₂", "note": "Its own record lists a doubt. Its path starts from an adduct with the surface, whose forming wasn't followed. Its path leads to Cl (on 2 La) + SOCl (on 1 La and 1 O), in a form 0.60 eV above the lowest product found in r²SCAN+rVV10. The barrier to that one wasn't calculated.", "r²SCAN+rVV10": 0.04, "HSE06-D3(BJ)": 0.03, "rev-vdW-DF2": 0.09, "RPBE": 0.17}], "agreement": {"margin": 0.03, "all methods but RPBE": {"on_each_member's_sign": {"agree": 5, "disagree": 0, "too_close_to_tell": 3}, "on_each_pair's_order": {"agree": 21, "disagree": 4, "too_close_to_tell": 3}}, "all methods": {"on_each_member's_sign": {"agree": 5, "disagree": 0, "too_close_to_tell": 3}, "on_each_pair's_order": {"agree": 21, "disagree": 5, "too_close_to_tell": 2}}, "HSE06-D3(BJ) against r²SCAN+rVV10": {"on_each_member's_sign": {"agree": 6, "disagree": 0, "too_close_to_tell": 2}, "on_each_pair's_order": {"agree": 23, "disagree": 2, "too_close_to_tell": 3}, "mean_difference": 0.128, "mean_absolute_difference_as_percent_of_the_mean_size": 14.8, "mean_absolute_difference_in_changes_between_members_as_percent_of_their_mean_size": 17.9}, "rev-vdW-DF2 against r²SCAN+rVV10": {"on_each_member's_sign": {"agree": 7, "disagree": 0, "too_close_to_tell": 1}, "on_each_pair's_order": {"agree": 25, "disagree": 1, "too_close_to_tell": 2}, "mean_difference": -0.05, "mean_absolute_difference_as_percent_of_the_mean_size": 8.0, "mean_absolute_difference_in_changes_between_members_as_percent_of_their_mean_size": 9.5}, "RPBE against r²SCAN+rVV10": {"on_each_member's_sign": {"agree": 7, "disagree": 0, "too_close_to_tell": 1}, "on_each_pair's_order": {"agree": 26, "disagree": 1, "too_close_to_tell": 1}, "mean_difference": 0.13, "mean_absolute_difference_as_percent_of_the_mean_size": 13.9, "mean_absolute_difference_in_changes_between_members_as_percent_of_their_mean_size": 11.2}}}, {"quantity": "the saddle's energy from the gas, in eV", "methods_and_checks": ["Plane-wave PAW DFT on slabs in VASP 6.6.1, with no zero-point terms. A learned potential proposed the structures, r²SCAN+rVV10 converged them, and any other method is a single point on those. This sort of step hasn't been checked against measurements. Where 17 saddles from the same search were set against experiments, mostly for small molecules on silicon and metals, r²SCAN+rVV10's energy from the gas was off by 0.38 eV on average (70% of their mean size), and too low in 16. These checks, and any counts of repeated searches, are from calculations in our DFT code, another code. The quickest 26 of 28 steps that were searched afresh in both codes had the same sort of outcome, though in one a search found only a part of the path. Their r²SCAN+rVV10 barriers and other energies differed by a mean 0.018 eV (under 2%), and by at most 0.05 eV but for two reaction energies (0.13 and 0.28 eV), whose searches probably found different products. The other 2 weren't compared. RPBE has no dispersion term, so can put a state that dispersion binds, as it does a large adsorbed molecule, far too high. The methods' agreement is therefore also counted without it."], "members": [{"member": "Br₂", "note": "The path rises with no saddle."}, {"member": "CF₃I", "note": "No path was found."}, {"member": "CF₄", "note": "No path was found."}, {"member": "CHF₃", "note": "Its own record lists a doubt.", "r²SCAN+rVV10": 1.73, "HSE06-D3(BJ)": 2.12, "rev-vdW-DF2": 1.71, "RPBE": 2.44}, {"member": "CH₂F₂", "note": "Its own record lists a doubt.", "r²SCAN+rVV10": 1.63, "HSE06-D3(BJ)": 1.9, "rev-vdW-DF2": 1.56, "RPBE": 2.13}, {"member": "CH₃Cl", "note": "Its own record lists a doubt.", "r²SCAN+rVV10": 1.55, "HSE06-D3(BJ)": 1.71, "rev-vdW-DF2": 1.5, "RPBE": 2.21}, {"member": "CH₃F", "r²SCAN+rVV10": 1.52, "HSE06-D3(BJ)": 1.87, "rev-vdW-DF2": 1.48, "RPBE": 2.09}, {"member": "COF₂", "note": "Its own record lists a doubt. Its path starts from an adduct with the surface, whose forming wasn't followed.", "r²SCAN+rVV10": -1.95, "HSE06-D3(BJ)": -1.95, "rev-vdW-DF2": -1.72, "RPBE": -0.9}, {"member": "ClF₃", "note": "No path was found."}, {"member": "Cl₂", "note": "A path with no barrier was found. At the path's end the molecule's bond is only stretched, by 27%. Its full parting wasn't followed, and may have a barrier, and a much lower product."}, {"member": "F₂", "note": "A path with no barrier was found."}, {"member": "PF₃", "note": "Its own record lists a doubt. Its path starts from an adduct with the surface, whose forming wasn't followed.", "r²SCAN+rVV10": -0.68, "HSE06-D3(BJ)": -0.8, "rev-vdW-DF2": -0.49, "RPBE": 0.31}, {"member": "SF₄", "note": "A path with no barrier was found. Its path starts from an adduct with the surface, whose forming wasn't followed."}, {"member": "SF₆", "note": "No path was found."}, {"member": "SOCl₂", "note": "Its own record lists a doubt. Its path starts from an adduct with the surface, whose forming wasn't followed. Its path leads to Cl (on 2 La) + SOCl (on 1 La and 1 O), in a form 0.60 eV above the lowest product found in r²SCAN+rVV10. The barrier to that one wasn't calculated.", "r²SCAN+rVV10": -0.93, "HSE06-D3(BJ)": -1.13, "rev-vdW-DF2": -0.76, "RPBE": 0.19}], "agreement": {"margin": 0.03, "all methods but RPBE": {"on_each_member's_sign": {"agree": 7, "disagree": 0}, "on_each_pair's_order": {"agree": 19, "disagree": 0, "too_close_to_tell": 2}}, "all methods": {"on_each_member's_sign": {"agree": 5, "disagree": 2}, "on_each_pair's_order": {"agree": 18, "disagree": 2, "too_close_to_tell": 1}}, "HSE06-D3(BJ) against r²SCAN+rVV10": {"on_each_member's_sign": {"agree": 7, "disagree": 0}, "on_each_pair's_order": {"agree": 19, "disagree": 0, "too_close_to_tell": 2}, "mean_difference": 0.121, "mean_absolute_difference_as_percent_of_the_mean_size": 14.9, "mean_absolute_difference_in_changes_between_members_as_percent_of_their_mean_size": 16.2}, "rev-vdW-DF2 against r²SCAN+rVV10": {"on_each_member's_sign": {"agree": 7, "disagree": 0}, "on_each_pair's_order": {"agree": 20, "disagree": 0, "too_close_to_tell": 1}, "mean_difference": 0.0586, "mean_absolute_difference_as_percent_of_the_mean_size": 7.7, "mean_absolute_difference_in_changes_between_members_as_percent_of_their_mean_size": 8.6}, "RPBE against r²SCAN+rVV10": {"on_each_member's_sign": {"agree": 5, "disagree": 2}, "on_each_pair's_order": {"agree": 19, "disagree": 1, "too_close_to_tell": 1}, "mean_difference": 0.8, "mean_absolute_difference_as_percent_of_the_mean_size": 56.1, "mean_absolute_difference_in_changes_between_members_as_percent_of_their_mean_size": 17.1}}}, {"quantity": "the adsorption energy, in eV", "methods_and_checks": ["Plane-wave PAW DFT on slabs in VASP 6.6.1, with no zero-point terms. A learned potential proposed the structures, r²SCAN+rVV10 converged them, and any other method is a single point on those. This sort of step hasn't been checked against measurements. Where 17 saddles from the same search were set against experiments, mostly for small molecules on silicon and metals, r²SCAN+rVV10's energy from the gas was off by 0.38 eV on average (70% of their mean size), and too low in 16. These checks, and any counts of repeated searches, are from calculations in our DFT code, another code. The quickest 26 of 28 steps that were searched afresh in both codes had the same sort of outcome, though in one a search found only a part of the path. Their r²SCAN+rVV10 barriers and other energies differed by a mean 0.018 eV (under 2%), and by at most 0.05 eV but for two reaction energies (0.13 and 0.28 eV), whose searches probably found different products. The other 2 weren't compared. RPBE has no dispersion term, so can put a state that dispersion binds, as it does a large adsorbed molecule, far too high. The methods' agreement is therefore also counted without it."], "members": [{"member": "Br₂", "note": "Its lowest adsorbed state is an adduct, at -1.24 eV in r²SCAN+rVV10."}, {"member": "CF₃I", "r²SCAN+rVV10": -0.57, "HSE06-D3(BJ)": -0.69, "rev-vdW-DF2": -0.52, "RPBE": 0.15}, {"member": "CF₄", "r²SCAN+rVV10": -0.29, "HSE06-D3(BJ)": -0.24, "rev-vdW-DF2": -0.2, "RPBE": 0.15}, {"member": "CHF₃", "note": "Its own record lists a doubt.", "r²SCAN+rVV10": -0.39, "HSE06-D3(BJ)": -0.35, "rev-vdW-DF2": -0.3, "RPBE": 0.1}, {"member": "CH₂F₂", "note": "Its own record lists a doubt.", "r²SCAN+rVV10": -0.44, "HSE06-D3(BJ)": -0.38, "rev-vdW-DF2": -0.34, "RPBE": 0.12}, {"member": "CH₃Cl", "note": "Its own record lists a doubt.", "r²SCAN+rVV10": -0.44, "HSE06-D3(BJ)": -0.51, "rev-vdW-DF2": -0.39, "RPBE": 0.03}, {"member": "CH₃F", "r²SCAN+rVV10": -0.43, "HSE06-D3(BJ)": -0.4, "rev-vdW-DF2": -0.36, "RPBE": 0.01}, {"member": "COF₂", "note": "Its lowest adsorbed state is an adduct, at -2.02 eV in r²SCAN+rVV10. Its path starts from an adduct with the surface, whose forming wasn't followed."}, {"member": "SF₄", "note": "Its lowest adsorbed state is an adduct, at -1.50 eV in r²SCAN+rVV10. Its path starts from an adduct with the surface, whose forming wasn't followed."}, {"member": "SF₆", "r²SCAN+rVV10": -0.32, "HSE06-D3(BJ)": -0.35, "rev-vdW-DF2": -0.24, "RPBE": 0.13}, {"member": "SOCl₂", "note": "Its own record lists a doubt. Its path starts from an adduct with the surface, whose forming wasn't followed. The gas can also bind as an adduct, at -0.98 eV in r²SCAN+rVV10.", "r²SCAN+rVV10": -0.79}], "agreement": {"margin": 0.03, "all methods but RPBE": {"on_each_member's_sign": {"agree": 7, "disagree": 0}, "on_each_pair's_order": {"agree": 14, "disagree": 0, "too_close_to_tell": 7}}, "all methods": {"on_each_member's_sign": {"agree": 0, "disagree": 5, "too_close_to_tell": 2}, "on_each_pair's_order": {"agree": 7, "disagree": 3, "too_close_to_tell": 11}}, "HSE06-D3(BJ) against r²SCAN+rVV10": {"on_each_member's_sign": {"agree": 7, "disagree": 0}, "on_each_pair's_order": {"agree": 14, "disagree": 0, "too_close_to_tell": 7}, "mean_difference": -0.00571, "mean_absolute_difference_as_percent_of_the_mean_size": 13.9, "mean_absolute_difference_in_changes_between_members_as_percent_of_their_mean_size": 75.2}, "rev-vdW-DF2 against r²SCAN+rVV10": {"on_each_member's_sign": {"agree": 7, "disagree": 0}, "on_each_pair's_order": {"agree": 17, "disagree": 0, "too_close_to_tell": 4}, "mean_difference": 0.0757, "mean_absolute_difference_as_percent_of_the_mean_size": 18.4, "mean_absolute_difference_in_changes_between_members_as_percent_of_their_mean_size": 22.1}, "RPBE against r²SCAN+rVV10": {"on_each_member's_sign": {"agree": 0, "disagree": 5, "too_close_to_tell": 2}, "on_each_pair's_order": {"agree": 7, "disagree": 3, "too_close_to_tell": 11}, "mean_difference": 0.51, "mean_absolute_difference_as_percent_of_the_mean_size": 124.0, "mean_absolute_difference_in_changes_between_members_as_percent_of_their_mean_size": 99.1}}}, {"quantity": "the reaction energy, in eV", "methods_and_checks": ["Plane-wave PAW DFT on slabs in VASP 6.6.1, with no zero-point terms. A learned potential proposed the structures, r²SCAN+rVV10 converged them, and any other method is a single point on those. This sort of step hasn't been checked against measurements. Where 17 saddles from the same search were set against experiments, mostly for small molecules on silicon and metals, r²SCAN+rVV10's energy from the gas was off by 0.38 eV on average (70% of their mean size), and too low in 16. These checks, and any counts of repeated searches, are from calculations in our DFT code, another code. The quickest 26 of 28 steps that were searched afresh in both codes had the same sort of outcome, though in one a search found only a part of the path. Their r²SCAN+rVV10 barriers and other energies differed by a mean 0.018 eV (under 2%), and by at most 0.05 eV but for two reaction energies (0.13 and 0.28 eV), whose searches probably found different products. The other 2 weren't compared. RPBE has no dispersion term, so can put a state that dispersion binds, as it does a large adsorbed molecule, far too high. The methods' agreement is therefore also counted without it. A member's note names its product. In a plain one just one of the gas's bonds has parted, no halogen has taken the site of one of the surface's anions, and no two of those have bonded. A product that has reacted further can lie far lower, and so doesn't compare with plain ones."], "members": [{"member": "Br₂", "note": "Its own record lists a doubt. It's to the lowest product found. The path's own is -1.13 eV in r²SCAN+rVV10. The lowest product also has La57–O84 and La60–O87 formed, which its energy includes. The lowest product found is 2 Br.", "r²SCAN+rVV10": -1.21, "HSE06-D3(BJ)": -1.47, "rev-vdW-DF2": -0.93, "RPBE": -0.11}, {"member": "CF₃I", "note": "It ends as CF₃ (on 2 La and 1 O) + I (on 3 La), with the surface's La58–O85 formed.", "r²SCAN+rVV10": -3.18, "HSE06-D3(BJ)": -3.48, "rev-vdW-DF2": -2.73, "RPBE": -1.91}, {"member": "CF₄", "note": "It ends as CF₃ (on 1 La and 1 O) + F (on 3 La), with the surface's La58–O85 formed. It's to the lowest product found. The first search's product gives -2.26 eV in r²SCAN+rVV10. The lowest product also has La63–O90 formed, which its energy includes. The lowest product found with no other bond of the gas parted is another form of CF₃ (on 1 La and 1 O) + F (on 3 La).", "r²SCAN+rVV10": -2.42, "HSE06-D3(BJ)": -2.38, "rev-vdW-DF2": -2.17, "RPBE": -1.47}, {"member": "CHF₃", "note": "Its own record lists a doubt. Its path ends as CHF₂ (on 1 La and 1 O) + F (on 3 La), with the surface's La58–O85 formed. It's to the lowest product found, which is at another bond or site than the path. The path's own is -2.04 eV in r²SCAN+rVV10. The lowest product also has La58–O85 formed, which its energy includes. The lowest product found with no other bond of the gas parted is CHF₂ (on 2 La and 1 O) + F (on 3 La).", "r²SCAN+rVV10": -2.3, "HSE06-D3(BJ)": -2.24, "rev-vdW-DF2": -2.05, "RPBE": -1.35}, {"member": "CH₂F₂", "note": "Its own record lists a doubt. Its path ends as CH₂F (on 1 La and 1 O) + F (on 3 La), with the surface's La58–O85 formed.", "r²SCAN+rVV10": -1.96, "HSE06-D3(BJ)": -1.9, "rev-vdW-DF2": -1.73, "RPBE": -1.05}, {"member": "CH₃Cl", "note": "Its own record lists a doubt. Its path ends as CH₃ (on 1 O) + Cl (on 2 La), with the surface's La57–O84 formed. It's to the lowest product found, which is at another bond or site than the path. The path's own is -1.55 eV in r²SCAN+rVV10. The lowest product also has La58–O85 and La60–O87 formed, which its energy includes. The lowest product found with no other bond of the gas parted is CH₃ (on 1 O) + Cl (on 3 La).", "r²SCAN+rVV10": -1.64, "HSE06-D3(BJ)": -1.84, "rev-vdW-DF2": -1.41, "RPBE": -0.67}, {"member": "CH₃F", "note": "Its path ends as CH₃ (on 1 O) + F (on 3 La), with the surface's La55–O82 formed.", "r²SCAN+rVV10": -1.61, "HSE06-D3(BJ)": -1.59, "rev-vdW-DF2": -1.42, "RPBE": -0.82}, {"member": "COF₂", "note": "Its own record lists a doubt. Its path starts from an adduct with the surface, whose forming wasn't followed. Its path ends as COF (on 1 La and 1 O) + F (on 3 La), with the surface's La58–O85 formed. It's to the lowest product found, which is at another bond or site than the path. The path's own is -2.67 eV in r²SCAN+rVV10. The lowest product also has La79–O82 parted, which its energy includes. The lowest product found with no other bond of the gas parted is COF (on 2 La and 1 O) + F (on 3 La).", "r²SCAN+rVV10": -2.89, "HSE06-D3(BJ)": -2.81, "rev-vdW-DF2": -2.54, "RPBE": -1.77}, {"member": "ClF₃", "note": "Its own record lists a doubt. It ends as ClF₂ (on 3 La) + F (on 3 La), with the surface's La55–O82, La57–O84, La60–O87 and O68–O82 formed, and La79–O82 parted. That has reacted further, for -4.51 eV in r²SCAN+rVV10, and the value is to the lowest product found that hasn't. The lowest product also has La58–O85 and La60–O87 formed, which its energy includes. The lowest product found with no other bond of the gas parted, no halogen in an anion's site and no new bond between anions is ClF₂ (on 2 La and 1 O) + F (on 3 La).", "r²SCAN+rVV10": -3.42, "HSE06-D3(BJ)": -3.41, "rev-vdW-DF2": -3.07, "RPBE": -2.33}, {"member": "Cl₂", "note": "At the path's end the molecule's bond is only stretched, by 27%. Its full parting wasn't followed, and may have a barrier, and a much lower product. Its path ends as Cl (on 1 La) + Cl (on 2 La and 1 O). It's to the lowest product found, which is at another bond or site than the path. The path's own is -1.22 eV in r²SCAN+rVV10. The lowest product also has La58–O85 and La60–O87 formed, which its energy includes. The lowest product found is Cl (on 1 La and 1 O) + Cl (on 3 La).", "r²SCAN+rVV10": -1.54, "HSE06-D3(BJ)": -1.69, "rev-vdW-DF2": -1.24, "RPBE": -0.46}, {"member": "F₂", "note": "Its path ends as F (on 2 La and 1 O) + F (on 3 La), with the surface's La58–O85 formed. It's to the lowest product found, which is at another bond or site than the path. The path's own is -3.14 eV in r²SCAN+rVV10. The lowest product also has La55–O82 and La58–O85 formed, which its energy includes. The lowest product found with no halogen in an anion's site and no new bond between anions is F (on 2 La) + F (on 3 La), which leaves two unpaired electrons on the surface's anions. DFT also met a lower product, in which the surface's O66 and O84 have bonded, for a reaction energy of -5.55 eV in r²SCAN+rVV10.", "r²SCAN+rVV10": -4.7, "HSE06-D3(BJ)": -4.2, "rev-vdW-DF2": -4.28, "RPBE": -3.64}, {"member": "PF₃", "note": "Its own record lists a doubt. Its path starts from an adduct with the surface, whose forming wasn't followed. Its path ends as F (on 3 La) + PF₂ (on 1 La and 1 O), with the surface's La58–O85 formed. It's to the lowest product found, which is at another bond or site than the path. The path's own is -2.01 eV in r²SCAN+rVV10. The lowest product also has La57–O84 formed, which its energy includes. The lowest product found with no other bond of the gas parted, no halogen in an anion's site and no new bond between anions is F (on 3 La) + PF₂ (on 2 La and 1 O). DFT also met a lower product, in which F92 has taken O82's site, for a reaction energy of -2.38 eV in r²SCAN+rVV10.", "r²SCAN+rVV10": -2.11, "HSE06-D3(BJ)": -2.21, "rev-vdW-DF2": -1.84, "RPBE": -1.09}, {"member": "SF₄", "note": "Its own record lists a doubt. Its path starts from an adduct with the surface, whose forming wasn't followed. Its path ends as F (on 3 La) + SF₃ (on 2 La and 1 O), with the surface's La58–O85 formed. It's to the lowest product found, which is at another bond or site than the path. The path's own is -1.87 eV in r²SCAN+rVV10. The lowest product also has La58–O85 formed, which its energy includes. The lowest product found with no other bond of the gas parted is another form of F (on 3 La) + SF₃ (on 2 La and 1 O).", "r²SCAN+rVV10": -2.97, "HSE06-D3(BJ)": -3.04, "rev-vdW-DF2": -2.66, "RPBE": -1.81}, {"member": "SF₆", "note": "It ends as F (on 3 La) + SF₅ (on 2 La and 1 O), with the surface's La57–O84 formed, and La73–O82 parted.", "r²SCAN+rVV10": -2.32, "HSE06-D3(BJ)": -2.35, "rev-vdW-DF2": -2.06, "RPBE": -1.17}, {"member": "SOCl₂", "note": "Its own record lists a doubt. Its path starts from an adduct with the surface, whose forming wasn't followed. Its path ends as Cl (on 2 La) + SOCl (on 1 La and 1 O), with the surface's La57–O84 formed. It's to the lowest product found, which is at another bond or site than the path. The path's own is -2.44 eV in r²SCAN+rVV10. The lowest product also has La57–O84 formed, which its energy includes. The lowest product found with no other bond of the gas parted is Cl (on 3 La) + SOCl (on 2 La and 1 O).", "r²SCAN+rVV10": -3.03, "HSE06-D3(BJ)": -3.36, "rev-vdW-DF2": -2.58, "RPBE": -1.47}], "agreement": {"margin": 0.03, "all methods but RPBE": {"on_each_member's_sign": {"agree": 15, "disagree": 0}, "on_each_pair's_order": {"agree": 98, "disagree": 3, "too_close_to_tell": 4}}, "all methods": {"on_each_member's_sign": {"agree": 15, "disagree": 0}, "on_each_pair's_order": {"agree": 96, "disagree": 6, "too_close_to_tell": 3}}, "HSE06-D3(BJ) against r²SCAN+rVV10": {"on_each_member's_sign": {"agree": 15, "disagree": 0}, "on_each_pair's_order": {"agree": 99, "disagree": 2, "too_close_to_tell": 4}, "mean_difference": -0.0447, "mean_absolute_difference_as_percent_of_the_mean_size": 5.9, "mean_absolute_difference_in_changes_between_members_as_percent_of_their_mean_size": 21.6}, "rev-vdW-DF2 against r²SCAN+rVV10": {"on_each_member's_sign": {"agree": 15, "disagree": 0}, "on_each_pair's_order": {"agree": 102, "disagree": 1, "too_close_to_tell": 2}, "mean_difference": 0.306, "mean_absolute_difference_as_percent_of_the_mean_size": 12.3, "mean_absolute_difference_in_changes_between_members_as_percent_of_their_mean_size": 9.1}, "RPBE against r²SCAN+rVV10": {"on_each_member's_sign": {"agree": 15, "disagree": 0}, "on_each_pair's_order": {"agree": 100, "disagree": 2, "too_close_to_tell": 3}, "mean_difference": 1.08, "mean_absolute_difference_as_percent_of_the_mean_size": 43.4, "mean_absolute_difference_in_changes_between_members_as_percent_of_their_mean_size": 18.7}}}]}